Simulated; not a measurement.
{"formula": "CsHoSiS4", "space_group": "P2_12_12_1", "property": "effective masses", "method": {"name": "r²SCAN+rVV10 without spin–orbit coupling or phonons, as the bare bands' conductivity masses, averaged over each edge's carriers at 300 K", "program": "Our DFT code and BoltzTraP2 26.3.1", "known_error": "We have no test with 4f electrons in the core, and in our tests against HSE06 with spin–orbit coupling, r²SCAN's mean masses were 8% off for the electrons of 12 semiconductors and 13% off for the holes of nine, which were mostly too light."}, "notes": ["A carrier's mass is the harmonic mean over directions.", "The distance to the next band is the least at one k-point, among the states within 0.1 eV of the edge.", "Real 4f levels, which are left out, can lie within the gap, and then take the place of a band edge.", "Values are capped at 50 mₑ. A heavier mass is only rough, and the interpolation's noise can make it far too light.", "Coordinates of k are in the reciprocal axes of the conventional cell.", "The remaining notes are on the crystal's structure and ground state.", "Ho is calculated as trivalent, with its 4f electrons held in the core, so their moment and levels are left out. Its PAW file is pslibrary's, regenerated with an added f projector that was set by agreement with VASP.", "The gap in r²SCAN+rVV10 is usually too narrow, but the 4f levels that are left out, above all Pr's and Tb's, can really lie inside a wide gap, and make the real one narrower still."], "structure": {"cell": {"a": 6.283, "b": 6.644, "c": 17.547}, "sites": [["Cs", "4a", -0.0002, 0.0101, 0.0311], ["Ho", "4a", 0.2076, 0.5183, 0.7281], ["Si", "4a", 0.2099, 0.0202, 0.3328], ["S", "4a", 0.0564, 0.5154, 0.0952], ["S", "4a", 0.0648, 0.7469, 0.8533], ["S", "4a", 0.1029, 0.246, 0.8443], ["S", "4a", 0.1072, 0.0756, 0.2198]], "relaxed_in": "r²SCAN+rVV10", "starting_structure": "a measured one from the Crystallography Open Database"}, "values": {"electron_mass_mₑ": 1.5, "electron_masses_by_direction_mₑ": {"along b": 0.83, "along a": 1.3, "along c": "over 50"}, "electron_density_of_states_mass_mₑ": 2.9, "effective_density_of_conduction_states_at_300_K_per_cm3": 1.2e+20, "conduction_bottom_at": "zone-boundary point k = (0.5, 0, 0.5)", "distance_to_the_next_conduction_band_eV": 0.0, "hole_mass_mₑ": 2.2, "hole_masses_by_direction_mₑ": {"along b": 1.0, "along a": 2.9, "along c": "over 50"}, "hole_density_of_states_mass_mₑ": 4.9, "effective_density_of_valence_states_at_300_K_per_cm3": 2.7e+20, "valence_top_at": "near k = (0.33, 0, 0)", "distance_to_the_next_valence_band_eV": 0.0}, "ground_state": {"method": "r²SCAN+rVV10", "program": "our DFT code", "energy_above_hull_meV_per_atom": 0, "magnetic_order_without_4f_moments": "none"}, "notes_on_the_results": {"notes": ["Electrons, whose edge lies at the zone-boundary point k = (0.5, 0, 0.5): 0.83 mₑ along b, 1.32 along a and 240 along c, with a harmonic mean of 1.53. Their density-of-states mass, with all bands and valleys, is 2.89 mₑ. Two bands meet at the edge.", "Holes, whose edge lies at a point near k = (0.33, 0, 0): 1.01 mₑ along b, 2.86 along a and 160 along c, with a harmonic mean of 2.23. Their density-of-states mass, with all bands and valleys, is 4.92 mₑ. At the edge's own wavevector, the next band lies 0.01 eV lower. Among the states within 0.1 eV of the edge, that vertical distance falls to zero.", "The remaining notes are on the crystal's structure and ground state.", "An estimate puts this formula's other structure higher. It rests on a stored DFT result in our DFT code's r²SCAN, shifted by a fit to the scale of our DFT code's r²SCAN+rVV10. Only the shift depends on a structure that a learned potential relaxed."]}, "run_times": {"this_property": ["Our DFT code, r²SCAN+rVV10 single point with band energies, 6 runs (28 atoms, 12 k-points): from 30 s (bands at 24 k-points) to 2.1 min (bands at 320 k-points) on 16 vCPUs (AMD EPYC), summing to 7.8 min.", "Our DFT code, r²SCAN+rVV10 single point with band energies (28 atoms, 12 k-points, bands at 2 k-points): 27 s on 4 vCPUs (AMD EPYC).", "BoltzTraP2, band interpolation and Boltzmann transport (28 atoms, 12 bands, 370 irreducible k-points): 7 s on 4 vCPUs (Intel Xeon).", "Together these used 2.1 vCPU-hours."]}}